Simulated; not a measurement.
{"subject": "Diffusion of one Mn adatom on W(100)", "series": ["Adatoms on W(100), in which the adatom changes", "Mn adatoms on metals' bcc (100) faces, in which the substrate's metal changes"], "substrate": "The cell has W₉₆ and one adatom, in 12.65 × 12.65 Å at 90°, and is 23.4 Å high. It was cut from the bcc crystal (a = 3.162 Å in r²SCAN+rVV10), and its lowest 32 atoms are held. The clean slab was relaxed in each semilocal method, also from one random shake, after which it distorted by up to 0.27 Å in r²SCAN+rVV10 (which lowers the cell by 1.60 eV). Each method keeps its own lowest structure, and the others' began from r²SCAN+rVV10's. No other reconstruction was tried, whatever the real face does.", "method": {"r²SCAN+rVV10": "Plane-wave PAW in the DFT code, with a cutoff of 510 eV (the middle of a smooth one), 3 × 3 k-points centred on Γ, Gaussian smearing of 0.15 eV extrapolated to zero, and a dipole correction. Spin is collinear, with a free moment. Each site and saddle is converged to 0.03 eV/Å on DFT's own forces, and each saddle's DFT curvature along its path is negative or nearly zero, unless a doubt says otherwise. Forces had an SCF tolerance of 1e-6 eV an atom, which is looser than the default. Each energy had the default, and the program's search for lower electronic states. In a magnetic slab that search keeps the order of the slab's moments.", "PBEsol": "Converged in the same way at its own lattice constant (-0.2%), with a cutoff of 420 eV. Its points began at r²SCAN+rVV10's, and it had no search of its own for other sites or paths.", "RPBE": "Converged in the same way at its own lattice constant (+1.1%), with a cutoff of 420 eV. Its points began at r²SCAN+rVV10's, and it had no search of its own for other sites or paths.", "search": "The learned potential PET-OMat-S v1.0.0, corrected to this case's 107 r²SCAN+rVV10 points, proposed the structures. From 9 unlike places it found 2 sites and traced 6 paths between sites, and 3 exchanges with one surface atom, of which DFT followed the lowest if it came within about 0.6 eV of the hops. Every energy here is DFT's, but which sites a saddle joins, and the stability of each point in other directions, rest on that corrected potential. An exchange that DFT didn't follow can still end far below the adatom's lowest site.", "left_out": "The energies have no zero-point or thermal part, and no spin–orbit coupling. The cell is neutral, and the surface has no defects but those named."}, "known_errors": ["Against 87 measured barriers on flat faces, mostly of metals, r²SCAN+rVV10's median error is 26% (0.08 eV), more often too high than too low, which misses our mark of 20%. Between cases that share an adatom or a substrate and differ by over 0.1 eV, it has the right order in 169 of 186 pairs, with a mean error of 47% of the mean difference. The measurements have errors too, and those of different laboratories sometimes differ severalfold. On the 67 that all three have, the median errors are 25% in r²SCAN+rVV10, 26% in PBEsol and 19% in RPBE.", "Against 26 measured adsorption energies of metal atoms, nearly all on metals, r²SCAN+rVV10's median error is 26% (0.53 eV; always guessing the measured median gives 15%), and it binds too strongly in 21. That misses our mark of 10%.", "A harder search from other starts, begun on another potential, was made for 24 random cases of this sort. It changed none of 31 barriers by over 0.03 eV, and 2 more had a value in only one of the searches. Rearranged structures are only met by chance, and it met one over 0.1 eV below the usual search's lowest in 1 of those cases. In one its lowest site was 1.6 eV (20%) higher.", "In 15 random cases on flat metals, two more layers with a finer k-mesh and more vacuum changed barriers by a mean of 0.01 eV (2% of their mean size) and at most 0.03 eV, and adsorption energies by a mean of 0.04 eV (1% or less of their mean size) and at most 0.14 eV. In 1 case the larger cell gave no barrier. In one more the two cells' lowest sites were unlike structures, 2.8 eV apart.", "In 11 random cases on flat metals, a wider cell changed barriers by a mean of 0.01 eV (3% of their mean size) and at most 0.07 eV, and adsorption energies by a mean of 0.04 eV (1% of their mean size) and at most 0.11 eV. In one more the two cells' lowest sites were unlike structures, 1.1 eV apart."], "meanings": "An adsorption energy is from the clean slab and the free atom, and is negative where the atom binds. A barrier for hopping is the highest saddle on the lowest route that was found from the adatom's lowest site to a copy of it, less that site's energy. A structure counts as rearranged, and not as a site, if an atom of the slab has left its place, or if the adatom lies over 2 Å below where it would touch the slab from above (by covalent radii).", "doubts": ["Some of these results are doubtful; see the notes after them."], "energies_eV": {"barrier for hopping, in any other direction": {"r²SCAN+rVV10": 0.954}, "adsorption energy": {"r²SCAN+rVV10": -3.813, "PBEsol": -4.489, "RPBE": -3.345}}, "not_found": ["r²SCAN+rVV10 has no barrier for hopping in the easiest direction, as its search was stopped before it had converged both the site and the saddle.", "PBEsol lacks a value where it didn't converge on such a point near the leading method's.", "RPBE lacks a value where it didn't converge on such a point near the leading method's."], "agreement_between_methods": ["The adsorption energy spans 1.144 eV among these 3 methods, or 29% of their mean size.", "They agree on the sign of each energy that more than one of them gives."], "rates_per_second": {"about": "At 25, 100, 250 and 400 °C, for crossing one copy of that saddle from the site that its barrier counts from, by transition-state theory with no tunnelling or recrossing. Every method takes r²SCAN+rVV10's prefactors, which treat the adatom alone, on a held slab, as a quantum harmonic oscillator. The prefactors haven't been checked against measurements, and an error of 0.1 eV in a barrier changes a rate 49-fold at 25 °C and 5.6-fold at 400 °C.", "hopping, in any other direction": {"prefactor": "4.6e12, 4.6e12, 4.5e12, 4.5e12 (from vibrations of 4.0, 4.0 and 4.6 THz at the site, and 3.2 and 5.2 THz across the saddle)", "r²SCAN+rVV10": "3.4e-4, 5.9e-1, 2.9e3, 3.3e5"}}, "routes_in_r²SCAN+rVV10": {"barrier for hopping, in any other direction": "On the corrected potential the route has 2 moves, of 3.3 and 3.0 Å, and advances by (3.2, -3.2) Å."}, "sites_and_saddles_in_r²SCAN+rVV10": {"lowest site": {"place": "a fourfold hollow", "nearest_neighbours_A": "1 W at 2.65, 2 W at 2.74, 1 W at 2.78, 1 W at 2.95", "height_over_the_clean_slab's_outermost_atom_A": 1.48, "most_displaced_atom_of_the_slab": "W, by 0.13 Å", "adatom's_Bader_charge_e": 0.1, "adatom's_Hirshfeld_moment_muB": 4.15, "cell's_moment_muB": 16.91, "change_in_the_work_function_eV": -0.07, "atoms_around_the_adatom_A": "Mn 0.00 0.00 0.00; W 1.55 -1.55 -1.49; W -1.45 -1.79 -1.48; W 1.79 1.45 -1.48; W -1.67 1.67 -1.46; W 0.05 -0.05 -2.95"}, "saddle of the hop in another direction": {"energy_over_the_lowest_site_eV": 0.954, "place": "a bridge", "nearest_neighbours_A": "2 W at 2.61", "height_over_the_clean_slab's_outermost_atom_A": 2.2, "most_displaced_atom_of_the_slab": "W, by 0.06 Å", "adatom's_Bader_charge_e": 0.19, "adatom's_Hirshfeld_moment_muB": 4.44, "cell's_moment_muB": 17.44, "change_in_the_work_function_eV": -0.27, "adatom's_rough_share_of_the_motion_along_the_path": 0.99, "atoms_around_the_adatom_A": "Mn 0.00 0.00 0.00; W 1.44 0.19 -2.17; W -1.45 -0.19 -2.17; W 0.02 -1.60 -3.67; W -0.02 1.60 -3.67; W -1.78 -2.93 -2.17; W 1.78 2.93 -2.17"}}, "clean_surface": {"work_function_eV": {"r²SCAN+rVV10": 4.43, "PBEsol": 4.42, "RPBE": 4.17}, "top_layer's_d_band_centre_from_the_Fermi_level_eV": {"r²SCAN+rVV10": {"W": 0.11}}, "largest_Hirshfeld_moment_of_an_atom_muB": {"r²SCAN+rVV10": 0.46, "PBEsol": 0.0, "RPBE": 0.0}}, "free_atom": {"moment_muB": {"r²SCAN+rVV10": 5.0, "PBEsol": 5.0, "RPBE": 5.0}}, "notes_on_the_results": {"doubts": ["The search in r²SCAN+rVV10 ended with a site or path that DFT hadn't converged and that might change a barrier.", "For the clean slab, the program warned in r²SCAN+rVV10 that a lower electronic state was seen but not reached.", "The methods give the adatom unlike spins at its lowest site, with 4.2 μB in r²SCAN+rVV10, 2.3 μB in PBEsol and 3.5 μB in RPBE.", "The clean slab is magnetic in r²SCAN+rVV10 (up to 0.46 μB on an atom), but not in PBEsol and RPBE. That magnetism may be an error of the functional, which its values then carry."]}, "run_times": ["r²SCAN+rVV10 relaxation of a bulk metal in the DFT code (1 atoms): 9 s on 8 vCPUs (AMD EPYC).", "r²SCAN+rVV10 relaxation of a clean slab (96 atoms): 1,709 s on 16 vCPUs (AMD EPYC).", "search for sites and paths on the learned potential PET-OMat-S v1.0.0 (97 atoms): 344 s on 8 vCPUs (Intel Xeon).", "r²SCAN+rVV10 single points that steer the search in the DFT code, 11 runs (97 atoms): 1,369 to 8,287 s each on 16 vCPUs (AMD EPYC, AMD EPYC 9755, Intel Xeon, Intel Xeon 6975P-C).", "search for sites and paths on the learned potential PET-OMat-S v1.0.0, corrected to the DFT points so far, 7 runs (97 atoms): 146 to 1,230 s each on 8 vCPUs (AMD EPYC, Intel Xeon).", "r²SCAN+rVV10 points that settle a minimum, and its search for lower states, in the DFT code, 3 runs (97 atoms): 9,114 to 14,839 s each on 16 vCPUs (AMD EPYC, AMD EPYC 9755, Intel Xeon 6975P-C).", "r²SCAN+rVV10 points that settle a saddle, and its search for lower states, in the DFT code, 5 runs (97 atoms): 2,728 to 19,322 s each on 32 vCPUs (AMD EPYC, Intel Xeon, Intel Xeon 6975P-C, Intel Xeon Platinum 8488C).", "r²SCAN+rVV10 points that settle a saddle, and its search for lower states, in the DFT code, 3 runs (97 atoms): 2,075 to 7,074 s each on 16 vCPUs (Intel Xeon, Intel Xeon 6975P-C).", "r²SCAN+rVV10 single point of a clean slab, with the search for lower states, in the DFT code (96 atoms): 168 s on one H100.", "r²SCAN+rVV10 states of a free atom in the DFT code (1 atoms): 39 s on 8 vCPUs (AMD EPYC).", "r²SCAN+rVV10 single points for the adatom's vibrations in the DFT code, 2 runs (97 atoms): 91 to 151 s each on one H100.", "PBEsol relaxation of a bulk metal in the DFT code (1 atoms): 8 s on 8 vCPUs (AMD EPYC).", "PBEsol relaxation of a clean slab, 2 runs (96 atoms): 51 to 537 s each on 16 vCPUs (AMD EPYC).", "PBEsol single point of a clean slab, with the search for lower states, in the DFT code (96 atoms): 509 s on 16 vCPUs (AMD EPYC).", "PBEsol states of a free atom in the DFT code (1 atoms): 10 s on 8 vCPUs (AMD EPYC).", "PBEsol points that settle a minimum, and its search for lower states, in the DFT code (97 atoms): 78 s on one H100.", "PBEsol points that settle a saddle, and its search for lower states, in the DFT code (97 atoms): 50 s on one H100.", "RPBE relaxation of a bulk metal in the DFT code (1 atoms): 7 s on 8 vCPUs (AMD EPYC).", "RPBE relaxation of a clean slab, 2 runs (96 atoms): 40 to 506 s each on 16 vCPUs (AMD EPYC).", "RPBE single point of a clean slab, with the search for lower states, in the DFT code (96 atoms): 444 s on 16 vCPUs (AMD EPYC).", "RPBE states of a free atom in the DFT code (1 atoms): 13 s on 8 vCPUs (AMD EPYC).", "RPBE points that settle a minimum, and its search for lower states, in the DFT code (97 atoms): 101 s on one H100.", "RPBE points that settle a saddle, and its search for lower states, in the DFT code (97 atoms): 60 s on one H100."]}